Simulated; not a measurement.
{"formula": "Zr3TiRu4", "space_group": "Pmmm", "property": "Mössbauer parameters", "of": {"nucleus": "99Ru"}, "method": {"name": "r²SCAN", "program": "dft", "known_error": "In our tests its isomer shifts missed 11 measured ones by 0.06 mm/s on average, of a range of 1.9."}, "notes": ["The parameters are for atoms at rest. Velocities are for the γ ray of 89.4 keV. The coupling is eQVzz, for the excited level's tabulated quadrupole moment Q of +231 mb (Stone, IAEA, INDC(NDS)-0833, 2021). A site's number counts its element's sites in the structure's order.", "The isomer shift is against Ru metal, from the density at the nucleus by a straight line that is fitted to the measured shifts of 11 sites. Four of those are complex ions, which we calculated in salts of our own choice. We haven't compared this nucleus's calculated couplings with measured ones.", "Where the asymmetry is near 1, the signs and Vzz's axis say little."], "values": {"sites": {"Ru1": {"isomer_shift_mm_per_s": -0.03, "quadrupole_coupling_mm_per_s": 0.12, "Vzz_1e21_V_per_m2": 1.57, "asymmetry": 0.86, "Vzz_axis": "along b"}, "Ru2": {"isomer_shift_mm_per_s": -0.05, "quadrupole_coupling_mm_per_s": -0.28, "Vzz_1e21_V_per_m2": -3.65, "asymmetry": 0.1, "Vzz_axis": "along b"}, "Ru3": {"isomer_shift_mm_per_s": -0.04, "quadrupole_coupling_mm_per_s": 0.08, "Vzz_1e21_V_per_m2": 1.01, "asymmetry": 0.84, "Vzz_axis": "along b"}}, "mean_isomer_shift_mm_per_s": -0.04}, "structure": {"cell": {"a": 3.218, "b": 4.548, "c": 9.087}, "sites": [["Zr", "1a", 0, 0, 0], ["Zr", "2r", 0, 0.5, 0.2563], ["Ti", "1c", 0, 0, 0.5], ["Ru", "1f", 0.5, 0.5, 0], ["Ru", "1h", 0.5, 0.5, 0.5], ["Ru", "2s", 0.5, 0, 0.2595]], "relaxed_in": "r²SCAN", "starting_structure": "a calculated one from the Alexandria database"}, "ground_state": {"method": "r²SCAN", "program": "dft", "energy_above_hull_meV_per_atom": 32, "magnetic_order": "none"}, "notes_on_the_results": {"notes": ["At Ru1, a coarser mesh of k-points changes the quadrupole coupling by 0.01 mm/s.", "By Löwdin's projections, Ru1's d orbitals hold 7.44 electrons, and dxy + dx²−y² − (dxz + dyz)/2 − dz² is +0.01, with z along the axis of Vzz; Ru2's d orbitals hold 7.43 electrons, and dxy + dx²−y² − (dxz + dyz)/2 − dz² is +0.01, with z along the axis of Vzz; Ru3's d orbitals hold 7.43 electrons, and dxy + dx²−y² − (dxz + dyz)/2 − dz² is −0.01, with z along the axis of Vzz. These counts move charge from anions to cations, so they compare only between sites with like neighbours, and to about 0.03 electron. A positive imbalance makes Vzz more positive, but uneven p orbitals, which aren't counted, often outweigh it."]}, "run_times": {"this_property": ["r²SCAN single point with electric field gradients, 2 runs (8 atoms): 13 s (1,400 k-points) and 27 s (2,964 k-points) on 16 vCPUs (AMD EPYC).", "r²SCAN single point (8 atoms, 640 k-points): 32 s on 4 vCPUs (AMD EPYC).", "Together these used 13 vCPU-minutes."]}}